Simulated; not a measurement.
{"formula": "LaSF", "space_group": "P4/nmm", "property": "electronic permittivity and Born charges", "method": {"name": "HSE06 perturbation theory, with the ions held, on the structure from r²SCAN", "program": "dft", "known_error": "In our tests of HSE06 on 19 crystals without moments, the electronic permittivity was typically 2% from the measured one, and at worst 35% too low."}, "notes": ["The indices and the reflectance, at normal incidence, hold well below the gap and above the vibrations, and the polarisability is by Clausius and Mossotti's relation. A single permittivity is a mean over directions, and the single index and the reflectance follow from the mean electronic permittivity. The principal indices are listed lowest first, and the birefringence is their spread.", "Tensors have x along a and y in the plane of a and b, and a Born tensor is that of the atom at its site's listed position, with a row for each direction of the field.", "The structure's stability wasn't tested in HSE06.", "The remaining notes are on the crystal's structure and ground state.", "The gap in r²SCAN is typically 20 to 30% too narrow, by our tests."], "caution": "The crystal's structure or ground state is in some doubt; see the notes after the results.", "values": {"electronic_permittivity": 4.94, "refractive_index": 2.22, "principal_refractive_indices": [2.075, 2.294, 2.294], "birefringence": 0.22, "reflectance_below_the_gap": 0.144, "electronic_polarisability_Å3_per_formula_unit": 7.77, "electronic_permittivity_tensor": [[5.26, 0, 0], [0, 5.26, 0], [0, 0, 4.3]], "born_charges_e": [{"site": "La", "mean": 4.14, "tensor": [[4.21, 0, 0], [0, 4.21, 0], [0, 0, 4.0]]}, {"site": "S", "mean": -2.41, "tensor": [[-2.77, 0, 0], [0, -2.77, 0], [0, 0, -1.69]]}, {"site": "F", "mean": -1.73, "tensor": [[-1.44, 0, 0], [0, -1.44, 0], [0, 0, -2.32]]}]}, "measured": ["Measured: refractive index 2.06 (at 589 nm, middle principal value).", "Measured: refractive index 2.06 (tetragonal, PbFCl type, least principal value, immersion)."], "structure": {"origin_choice": 2, "cell": {"a": 4.055, "c": 6.972}, "sites": [["La", "2c", 0.25, 0.25, 0.2299], ["S", "2c", 0.25, 0.25, 0.6517], ["F", "2a", 0.75, 0.25, 0]], "relaxed_in": "r²SCAN", "starting_structure": "a measured one from the Crystallography Open Database"}, "ground_state": {"method": "r²SCAN", "program": "dft", "energy_above_hull_meV_per_atom": 0, "magnetic_order": "none"}, "notes_on_the_results": {"notes": ["The remaining notes are on the crystal's structure and ground state.", "Learned potentials relaxed some other structures of this formula and put them higher, and DFT didn't calculate them, so one may still be lower."]}, "run_times": {"this_property": ["HSE06 single point (6 atoms, 36 k-points): 5 s on 16 vCPUs (AMD EPYC).", "HSE06 DFPT permittivity and Born charges with their ground state (6 atoms, 36 k-points, 144-point k-mesh for the field's response in a reduced basis, 18-point k-mesh for the exact exchange in that response): 4.7 min on 16 vCPUs (AMD EPYC).", "Together these used 76 vCPU-minutes."]}}